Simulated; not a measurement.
{"step": "hfac* → CF2C(O)CHC(CF3)O* + F*", "abbreviations": {"hfac": "hexafluoroacetylacetonate, C5HO2F6"}, "face": "Ru(0001)", "about": "Part of a network of reactions for the thermal atomic layer deposition of Ru on itself. The slab was cut from the crystal at rev-vdW-DF2's lattice (a = 2.711, c = 4.276 Å), and is 6.4 Å thick, with its lowest 50% of atoms held. In rev-vdW-DF2's tests of this slab with Cl, CO and an adatom, a finer k-mesh than the energies' moved an energy of adsorption by up to 0.01 eV (0.5%), a wider cell (where the site was the same) by 0.01 eV (0.6%), and more held layers by 0.07 eV (3.3%), where the percentages are of those energies' mean size.", "method": "Plane-wave PAW DFT in our DFT code. rev-vdW-DF2 made the structures and vibrations, from starts that learned potentials proposed, and r²SCAN+rVV10, optB88-vdW and RPBE are single points on those structures. optB88-vdW is close kin to rev-vdW-DF2, so their agreement shows little, and RPBE has no dispersion, so it binds large fragments too weakly. A star marks what is adsorbed. Each fragment is alone in its cell on a clean face, where a film that grows is crowded and rough. Energies are electronic, with no zero-point energy unless they say so. The slab is Ru100, with its lowest 50 atoms held, in a cell of 1.59 nm² by 25 Å, with a dipole correction. Its k-mesh is 2×2 shifted for structures and 3×3 shifted for energies, which are extrapolated from a Gaussian smearing of 0.2 eV. Each energy had a search for lower electronic states. rev-vdW-DF2's also tested for a magnet, and the other methods have spin only where it found one. Wavenumbers are with the slab held still, so by the reduced mass the stretch of a bond to one of its atoms is too low, by up to about half where that atom is much the lighter. Reactants and products are each at their lowest found, and apart, from runs that aren't among those timed here. Atoms count as bonded within 1.22 times the sum of their covalent radii plus 0.1 Å, and hollows of different stacking aren't told apart.", "search": "The learned potential PET-MAD began 18 scans and 40 guesses with the bonds half made, and refined the lowest, which it also tried at 24 other places. Another learned potential climbed from 32 copies of the lowest tops. DFT tried 3 of the lowest paths, and a lower one may exist. Moves between sites and conformers are taken to be faster than the step. One calculator jumped between all these structures, which is the likely cause of any warning on its trajectory's energy.", "known_errors": ["Against 15 barriers of small molecules on Ru, Rh, Ir and NiAl, derived from measurements (three are those of functionals that match molecular beams, one of them RPBE), the mean absolute error was 0.41 eV (46% of the mean size) in rev-vdW-DF2, 0.50 (55%) in r²SCAN+rVV10, 0.35 (39%) in optB88-vdW and 0.16 (18%) in RPBE. On average rev-vdW-DF2 put the 7 from the gas 0.56 eV (77%) too low, the 5 splittings on the surface 0.29 eV (31%) too low and the 3 recombinations 0.28 eV (22%) too high. In rev-vdW-DF2, 29 differences between them of over 0.2 eV (0.87 on average) were 58% off, and 86% had the right sign. So rev-vdW-DF2 missed our pass mark (0.2 eV and 25%, with differences under 50% off and 85% right in sign). RPBE met it. Trends between faces are barely tested. No measured case had a halogen, a precursor or a large ligand, or was on Mo or a silicide.", "A random 162 steps were searched again on PET-MAD alone, about three times as hard and from another seed. In rev-vdW-DF2 its top was over 0.1 eV lower (about 14% of a typical barrier) in 24, and that much higher in 11. Only 10 of the lower ones were converged saddles that lead to the products, and those were at most 0.5 eV lower.", "As a test of the program alone, VASP made r²SCAN+rVV10 single points on the same structures for 1099 steps of smaller fragments without spin. Its barriers differed from our DFT code's by a mean 0.004 eV (0.6% of their mean size), and by at most 0.03."], "outcome": "The top is a saddle that was converged on DFT's forces, with a negative curvature along its mode. DFT relaxations from its two sides gave the structures before and after it. Those could stop at 0.05 eV/Å, so either may be a shelf and no true minimum.", "top_above_the_reactants_eV": {"rev-vdW-DF2": 0.68, "r²SCAN+rVV10": 0.77, "optB88-vdW": 0.65, "RPBE": 0.76, "range": "0.12 eV, 17% of their mean size (0.12 eV without RPBE)"}, "reaction_energy_eV": {"rev-vdW-DF2": -0.45, "r²SCAN+rVV10": -0.53, "optB88-vdW": -0.52, "RPBE": -0.45, "range": "0.08 eV, 16% of their mean size (0.08 eV without RPBE)", "signs": "agree"}, "rates": {"about": "By transition-state theory, at kT/h over the highest in free energy of the top and the two sides, with no tunnelling, diffusion or count of equivalent paths. Where two fragments meet, a constant is per site, and is to be multiplied by both coverages. The adsorbate's atoms vibrate harmonically on a rigid slab, with imaginary modes and those under 50 cm⁻¹ raised to that, which understates the entropy of what is loosely bound.", "°C": [200, 300, 400], "forward": {"rev-vdW-DF2_zero_point_change_to_the_top_eV": -0.06, "rev-vdW-DF2_prefactor_over_the_top_at_300_°C_per_s": "7.6e+12", "log10_rate_constant_per_s": {"rev-vdW-DF2": [6.2, 7.4, 8.3], "r²SCAN+rVV10": [5.2, 6.6, 7.6], "optB88-vdW": [6.5, 7.6, 8.5], "RPBE": [5.3, 6.7, 7.7], "range": [1.3, 1.0, 0.9], "range_without_RPBE": [1.3, 1.0, 0.9]}}, "backward": {"rev-vdW-DF2_zero_point_change_to_the_top_eV": 0.0, "rev-vdW-DF2_prefactor_over_the_top_at_300_°C_per_s": "1.3e+12", "log10_rate_constant_per_s": {"rev-vdW-DF2": [0.1, 2.2, 3.7], "r²SCAN+rVV10": [-1.8, 0.7, 2.4], "optB88-vdW": [-0.4, 1.8, 3.3], "RPBE": [-0.8, 1.4, 3.0], "range": [1.9, 1.5, 1.3], "range_without_RPBE": [1.9, 1.5, 1.3]}}}, "in_rev-vdW-DF2": {"apart": {"hfac*": "O to 2 Ru (×2); C to 1 Ru (×2); C to 2 Ru", "F*": "F to 3 Ru", "CF2C(O)CHC(CF3)O*": "O to 1 Ru (×2); C to 1 Ru (×3)"}, "along_the_path": {"before": {"eV_against_the_top_on_the_structures_mesh": -0.6, "parting_C11–F14_Å": 1.37, "bonded": "O to 2 Ru (×2); C to 1 Ru (×2); C to 2 Ru"}, "top": {"eV_against_the_top_on_the_structures_mesh": 0.0, "parting_C11–F14_Å": 2.03, "bonded": "O to 2 Ru (×2); C to 1 Ru (×2); C to 2 Ru; F to 1 Ru"}, "after": {"eV_against_the_top_on_the_structures_mesh": -1.03, "parting_C11–F14_Å": 4.0, "bonded": "O to 1 Ru (×2); C to 1 Ru (×3); F to 3 Ru"}}, "at_the_top": {"bonds_to_the_slab_Å": {"O1–Ru(s)": [2.17, 2.23], "C2–Ru(s)": [2.24], "C3–Ru(s)": [2.38, 2.46], "C5–Ru(s)": [2.12], "O6–Ru(s)": [2.17, 2.22], "F14–Ru(s)": [2.02]}, "own_bonds_Å": {"O1–C2": 1.37, "C2–C3": 1.48, "C3–C5": 1.47, "C5–O6": 1.39, "C5–C7": 1.52, "C7–F8": 1.36, "C7–F9": 1.36, "C7–F10": 1.36, "C2–C11": 1.42, "C11–F12": 1.3, "C11–F13": 1.31}, "bader_charge_e": -1.63, "bader_charges_e": {"O1": -0.98, "C2": 0.51, "C3": -0.13, "C5": 0.45, "O6": -0.97, "C7": 1.73, "F8": -0.64, "F9": -0.61, "F10": -0.64, "C11": 1.42, "F12": -0.61, "F13": -0.62, "F14": -0.62}, "work_function_eV": {"clean": 5.29, "with_it": 5.26}, "d_band_centre_of_the_bonded_atoms_when_clean_eV": -1.46, "largest_move_of_a_slab_atom_Å": 0.14, "wavenumbers_cm-1": "221i 49 56 58 70 81 108 148 164 193 225 240 254 284 329 337 366 382 390 442 458 505 520 549 589 607 667 703 760 775 891 978 1018 1055 1081 1155 1179 1211 1302 1337 1388 3071", "structure_Å": "O1 0.00 0.00 1.78; C2 -1.11 0.75 2.10; C3 -1.11 2.22 2.03; H4 -1.95 2.69 2.55; C5 0.10 3.06 2.00; O6 1.34 2.49 1.77; C7 0.15 4.14 3.07; F8 -1.05 4.75 3.25; F9 0.52 3.62 4.27; F10 1.06 5.11 2.78; C11 -1.99 0.14 3.04; F12 -1.57 -0.84 3.79; F13 -2.98 0.80 3.58; F14 -3.20 -1.16 2.05; Ru(s) -0.45 -1.17 0.01; Ru(s) 0.95 1.10 0.10; Ru(s) -1.89 1.17 0.04; Ru(s) -0.52 3.52 0.03; Ru(s) 2.20 3.46 0.03; Ru(s) -3.22 -1.20 0.03"}}, "notes": ["Whatever has over nine atoms other than H is in a wider cell than the rest. Each energy is taken against its own cell's clean slab."], "run_times": ["a search for a fragment's poses with the learned potential PET-MAD (114 atoms): 372 s on 16 vCPUs (AMD EPYC).", "a search for a step's saddles with the learned potential PET-MAD (114 atoms): 1,491 s on 16 vCPUs (AMD EPYC).", "rev-vdW-DF2 search for a saddle and its ends in our DFT code, with the learned potential PET-MAD choosing the steps (114 atoms): 2,596 s on 16 vCPUs (AMD EPYC).", "rev-vdW-DF2 relaxation of a slab in our DFT code (100 atoms): 82 s on 16 vCPUs (AMD EPYC).", "rev-vdW-DF2 single point on a slab in our DFT code, with a search for lower electronic states, 3 runs (100 to 114 atoms): 47 to 1,897 s each on 16 vCPUs (AMD EPYC, Intel Xeon).", "r²SCAN+rVV10 single point on a slab in our DFT code, with a search for lower electronic states, 2 runs (100 to 114 atoms): 266 to 532 s each on 16 vCPUs (AMD EPYC).", "optB88-vdW single point on a slab in our DFT code, with a search for lower electronic states, 2 runs (100 to 114 atoms): 78 to 170 s each on 16 vCPUs (AMD EPYC).", "RPBE single point on a slab in our DFT code, with a search for lower electronic states, 2 runs (100 to 114 atoms): 54 to 271 s each on 16 vCPUs (AMD EPYC, Intel Xeon).", "searches for saddles and their ends with a learned potential, and not DFT (114 atoms): 38 s on one shared H100.", "rev-vdW-DF2 force constants of an adsorbate by finite differences in our DFT code, 3 runs (114 atoms): 1,278 to 1,685 s each on 16 vCPUs (AMD EPYC)."]}